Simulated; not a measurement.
{"formula": "RuGa3", "space_group": "P4_2/mnm", "property": "spin–orbit splittings at the band edges", "method": {"name": "r²SCAN with spin–orbit coupling", "program": "dft", "known_error": "In our tests on 11 semiconductors with no atom heavier than tellurium, r²SCAN's split-off energies were typically 5% under the measured ones (in Carrier and Wei, arXiv:cond-mat/0403409), while its gaps are usually too narrow, and its spin splittings have had only one test against measurement (Sakano et al., arXiv:1205.3005)."}, "notes": ["The bands, and so the gap, were made self-consistent with spin–orbit coupling, with no atom moved.", "The crystal has an inversion, which with time reversal keeps every level twofold, so no band's spins are split.", "Coordinates of k are in the reciprocal axes of the conventional cell.", "The remaining notes are on the crystal's structure and ground state.", "In an intermetallic compound, boride, carbide or silicide of a transition metal, the gap in r²SCAN can be too wide as well as too narrow."], "structure": {"cell": {"a": 6.46, "c": 6.728}, "sites": [["Ru", "4f", 0.1598, 0.1598, 0], ["Ga", "4c", 0, 0.5, 0], ["Ga", "8j", 0.3455, 0.3455, 0.2655]], "relaxed_in": "r²SCAN", "starting_structure": "a measured one from the Crystallography Open Database"}, "values": {"r²SCAN_gap_without_the_coupling_eV": 0.58, "r²SCAN_gap_with_the_coupling_eV": 0.58, "valence_top_at": "near k = (0.43, 0.43, 0.5)", "conduction_bottom_at": "near k = (0, 0, 0.39)", "valence_spin_splitting_meV": 0, "valence_spin_splitting_coefficient_α_eV_Å": 0, "conduction_spin_splitting_meV": 0, "conduction_spin_splitting_coefficient_α_eV_Å": 0}, "ground_state": {"method": "r²SCAN", "program": "dft", "energy_above_hull_meV_per_atom": 0, "magnetic_order": "none"}, "notes_on_the_results": {"notes": ["Without the coupling, neither edge is a threefold level that lies clear of the other bands, so no split-off energy is given."]}, "run_times": {"this_property": ["r²SCAN+SOC single point with band energies (16 atoms, 54 k-points, with a search for the band edges): 6.1 min on 16 vCPUs (AMD EPYC)."]}}